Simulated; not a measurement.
{"formula": "C12H12Br2N4O3", "space_group": "P2_1", "property": "refractive index and optical absorption", "method": {"name": "r²SCAN+rVV10 by independent particles, moved to HSE06's gap, without excitons, local fields, phonons or spin–orbit coupling", "program": "dft", "known_error": "In our tests on three crystals of molecules or rare-gas atoms the refractive index was 6 to 9% too high, partly because their relaxed cells are denser than the measured ones."}, "notes": ["Local fields, which are strong in a molecule or a molecular ion, would lower the index most along its bonds, and can halve the birefringence, though they hardly changed a carbonate's.", "The onsets rest on HSE06's gap, which is too narrow in such crystals, and leave out excitons, which lower a real edge and so take back much of that error, or reverse it. In our two tests, that gap lay 0.3 and 0.4 eV above the measured edge of absorption.", "Coordinates of k are in the reciprocal axes of the conventional cell.", "The remaining notes are on the crystal's structure and ground state.", "In a crystal of molecules, the gap in r²SCAN+rVV10 was typically 35 to 45% narrower than by G₀W₀ in our tests."], "structure": {"cell": {"a": 6.567, "b": 8.172, "c": 12.75, "beta": 98.44}, "sites": [["C", "2a", 0.0256, 0.0111, 0.243], ["C", "2a", 0.0458, 0.6714, 0.7105], ["C", "2a", 0.1097, 0.7823, 0.8065], ["C", "2a", 0.0951, 0.5, 0.8704], ["C", "2a", 0.1709, 0.2216, 0.4679], ["C", "2a", 0.2167, 0.6634, 0.8895], ["C", "2a", 0.222, 0.2062, 0.8684], ["C", "2a", 0.2563, 0.3791, 0.214], ["C", "2a", 0.2731, 0.3348, 0.3258], ["C", "2a", 0.3599, 0.2953, 0.5002], ["C", "2a", 0.4258, 0.3658, 0.4104], ["C", "2a", 0.4455, 0.4498, 0.8788], ["H", "2a", 0.0008, 0.4054, 0.7086], ["H", "2a", 0.0545, 0.3882, 0.0781], ["H", "2a", 0.1726, 0.939, 0.0842], ["H", "2a", 0.178, 0.6518, 0.6692], ["H", "2a", 0.1337, 0.1783, 0.7907], ["H", "2a", 0.1904, 1.018, 0.24], ["H", "2a", 0.1362, 0.1631, 0.9301], ["H", "2a", 0.2132, 0.8806, 0.7891], ["H", "2a", 0.2157, 0.7073, 0.9704], ["H", "2a", 0.3698, 0.1435, 0.8744], ["H", "2a", 0.4362, 0.9361, 0.5925], ["H", "2a", 0.4575, 0.1918, 0.1063], ["O", "2a", 0.0311, 0.9749, 0.0524], ["O", "2a", 0.3914, 0.8726, 0.1202], ["O", "2a", 0.4011, 0.4397, 0.1755], ["N", "2a", 0.0728, 0.3451, 0.1543], ["N", "2a", 0.1172, 0.2481, 0.3622], ["N", "2a", 0.2597, 0.3796, 0.8797], ["N", "2a", 0.4221, 0.6158, 0.8724], ["Br", "2a", -0.0048, 0.1185, 0.5485], ["Br", "2a", 0.4869, 0.3104, 0.6409]], "relaxed_in": "r²SCAN+rVV10", "starting_structure": "a measured one from the Crystallography Open Database"}, "values": {"refractive_index_at_long_wavelengths": 1.75, "electronic_permittivity": 3.06, "refractive_index_at_589_nm": 1.78, "refractive_index_at_589_nm_by_polarisation": {"along b": 1.68, "along a": 1.81, "perpendicular to the ab plane": 1.85}, "birefringence_at_long_wavelengths": 0.141, "birefringence_at_589_nm": 0.167, "abbe_number": 27, "onset_of_direct_absorption_at_1_per_μm_eV": 4.4, "onset_above_band_gap_eV": 0.0, "onset_of_direct_absorption_at_10_per_μm_eV": 4.4, "direct_absorption_at_589_nm_per_μm": 0, "efficiency_of_an_ideal_solar_cell_0.5_μm_thick_by_direct_absorption_percent": 0.0}, "ground_state": {"method": "r²SCAN+rVV10", "program": "dft", "energy_above_hull_meV_per_atom": 264, "magnetic_order": "none"}, "notes_on_the_results": {"notes": ["Every transition is moved up by 0.79 eV, which makes the least direct gap 4.40 eV, as in HSE06. That is also its band gap.", "The transition across r²SCAN+rVV10's least direct gap, at the zone-boundary point k = (0, 0, 0.5), is allowed: its Kane energy 2|p|²/m is 1.13 eV, as a mean over polarisations.", "The polarisations' onsets lie close together: their spread, from where one reaches 1 per μm to where all do, is 0.04 eV.", "Up to 11 eV, the mean ε₂, smoothed by 0.1 eV, has 6 peaks, of which the lowest in energy and the most prominent are 3.2 at 4.5 eV, 1.6 at 5.3 eV, 2.5 at 7.0 eV and 3.5 at 10.4 eV."]}, "run_times": {"this_property": ["HSE06 single point with band energies (66 atoms, 12 k-points, bands at 7 k-points): 78 s on 32 vCPUs (Intel Xeon).", "r²SCAN+rVV10 single point with independent-particle optics (66 atoms, 30 k-points, 274 bands, k·p interpolation between the k-points): 52 s on 16 vCPUs (AMD EPYC).", "r²SCAN+rVV10 single point with independent-particle optics (66 atoms, 30 k-points, 1 k-point for the optics, 101 empty bands): 64 s on 16 vCPUs (Intel Xeon).", "Together these used 73 vCPU-minutes."]}}